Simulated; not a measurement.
{"molecule": "Rh(acac)(C2H4)2", "what": "The cross section and rate for the ionisation of (acetylacetonato)bis(ethylene)rhodium by electrons, with its polarisability, in the gas", "formula": "C9H15O2Rh", "ligands": {"acac": "acetylacetonato", "C2H4": "ethylene"}, "about": "Each species is calculated as one molecule in vacuum, in its lowest form found. Molecules are chosen to fill series, and some have never been made.", "series": ["The ions of Rh(C2H4)2X, in the gas", "The ions of Rh(acac)(C2H4)ₙ, in the gas"], "method": {"structure": "The lowest form found of the neutral, a singlet, from starts that the learned potential OrbMol-v2 proposed. It was relaxed in ωB97X-D3(BJ), in PySCF.", "cross_section": "The binary-encounter-Bethe (BEB) model of Kim and Rudd (Phys. Rev. A 50, 3954), a formula with no fitted constant, on the binding and kinetic energies of Hartree–Fock orbitals from PySCF 2.15.1. Those are in def2-TZVP. The level with the largest share (98%) of the orbital that ωB97X-D3(BJ)'s ion lacks is moved to ωB97M-V's vertical ionisation energy, as is any that lies above that, and the others keep Hartree–Fock's energies, which are often too deep. The rates depend strongly on those levels, so they're rougher than the peak. It's the total over all the ions that a collision gives, but leaves out excitation followed by autoionisation. Orbitals of like energies are listed together. Atoms beyond Ne have that basis uncontracted, and SBKJC core potentials, after Huo and Kim (Chem. Phys. Lett. 319, 576). Ionisation from those cores is left out.", "on_G₀W₀'s_levels": "The same sum, on ωB97X-D3(BJ)'s orbitals in that basis, with their binding energies from PySCF's G₀W₀ (density-fitted, by analytic continuation), and with no level moved. Each estimates a band of the photoelectron spectrum, without spin–orbit coupling, though beyond about 20 eV a real band often breaks up into satellites. Levels that DFT puts deeper than 40 eV only keep DFT's energies, and are marked so. A level's make-up is Löwdin's, in the free atoms' orbitals.", "dipole_and_polarisability": "ωB97M-V without its VV10 term, in PySCF, with all electrons in x2c-TZVPPall and diffuse functions. The polarisability is the electronic part alone, from the dipole in small static fields."}, "checks_against_measurements": ["On 1 measured peak cross section of a transition metal's compound, BEB on Hartree–Fock's levels is off by 0.30 Å² (2.0%), but that is too few to judge. BEB on G₀W₀'s levels is off by 9.7%.", "The rates, and the cross sections away from the peak, aren't checked.", "On 23 measured first photoelectron bands of transition metals' compounds (mostly closed shells), G₀W₀ is off by a mean of 0.25 eV (2.6%) and at most 0.7 eV, which passes the limit of 5% that was set beforehand. Their deeper levels aren't checked.", "On 16 measured polarisabilities (of hydrides, halides, three metallocenes and OsO4), ωB97M-V is off by a mean of 0.31 Å³ (3.6%), which passes the limit of 6% that was set beforehand, as do its trends. It had no case like this one, so this counts as unchecked."], "vertical_ionisation_energy_eV": {"ωB97M-V": 7.37, "PBE0-D3(BJ)": 7.25, "r²SCAN-D4": 7.21, "B2GP-PLYP-D3(BJ)": 7.6}, "Hartree–Fock_orbitals_[binding_eV,kinetic_eV,electrons]": [[8.8, 42.3, 2], [9.5, 72.0, 2, "moved to the ionisation energy"], [10.0, 66.0, 2], [10.1, 58.3, 2], [10.5, 42.2, 2], [10.8, 66.0, 2], [11.4, 42.9, 2], [12.0, 52.1, 2], [13.0, 55.3, 2], [13.1, 36.5, 2], [13.9, 33.7, 2], [14.0, 41.9, 2], [14.5, 33.2, 4], [15.1, 42.1, 2], [15.2, 29.8, 2], [15.8, 34.4, 2], [16.0, 44.0, 2], [16.1, 32.1, 4], [16.6, 31.3, 4], [17.6, 31.6, 2], [18.1, 33.5, 2], [18.5, 48.0, 2], [19.9, 50.8, 2], [21.5, 34.8, 2], [21.7, 47.0, 2], [21.9, 33.0, 2], [25.8, 37.6, 2], [27.6, 40.1, 4], [28.1, 39.2, 2], [28.7, 43.6, 2], [37.1, 70.2, 4], [63.5, 64.9, 6], [101.0, 43.2, 2], [306.1, 435.9, 18], [558.8, 794.4, 4]], "BEB_cross_section_Å²": {"8 eV": 0.0929, "10 eV": 0.592, "12 eV": 1.8, "15 eV": 4.37, "20 eV": 10.3, "30 eV": 19.7, "50 eV": 28.0, "70 eV": 30.1, "100 eV": 29.8, "200 eV": 24.3, "500 eV": 14.5, "1000 eV": 8.89}, "its_peak": {"eV": 80, "Å²": 30.3}, "BEB_rate_coefficient_for_Maxwellian_electrons_m³_per_s": {"kT = 2 eV": {"value": 1e-15, "with_the_methods'_highest_and_lowest_ionisation_energies": [9.5e-16, 1.1e-15]}, "kT = 3 eV": {"value": 6.7e-15, "with_the_methods'_highest_and_lowest_ionisation_energies": [6.5e-15, 6.9e-15]}, "kT = 5 eV": {"value": 4e-14, "with_the_methods'_highest_and_lowest_ionisation_energies": [3.9e-14, 4e-14]}, "kT = 10 eV": {"value": 2e-13, "with_the_methods'_highest_and_lowest_ionisation_energies": [2e-13, 2e-13]}}, "on_G₀W₀'s_levels": {"G₀W₀_levels_[binding_eV,kinetic_eV,electrons,make-up]": [[7.5, 71.0, 2, "82% Rh 4d"], [8.2, 48.5, 2, "52% C 2p, 31% O 2p"], [8.3, 75.0, 2, "79% Rh 4d"], [8.5, 64.2, 2, "72% Rh 4d"], [8.9, 55.4, 2, "58% Rh 4d, 33% C 2p"], [9.5, 53.1, 2, "50% C 2p, 44% O 2p"], [10.5, 41.1, 2, "68% C 2p"], [11.0, 47.5, 2, "61% C 2p"], [11.2, 51.1, 2, "42% O 2p, 37% C 2p"], [12.0, 35.6, 2, "46% C 2p, 39% H 1s"], [12.6, 44.1, 2, "40% O 2p, 32% C 2p"], [12.8, 31.2, 2, "50% C 2p, 40% H 1s"], [13.2, 35.7, 2, "43% C 2p, 28% H 1s"], [13.6, 35.2, 2, "57% C 2p, 31% H 1s"], [13.7, 43.6, 2, "50% C 2p, 21% O 2p"], [14.2, 44.3, 2, "54% C 2p, 25% O 2p"], [14.3, 30.3, 2, "55% C 2p, 35% H 1s"], [14.5, 35.0, 4, "64% C 2p, 24% H 1s"], [15.0, 31.4, 4, "58% C 2p"], [15.2, 30.2, 2, "63% C 2p, 25% H 1s"], [15.9, 32.0, 2, "59% C 2p, 23% H 1s"], [16.2, 32.5, 2, "57% C 2p"], [16.4, 48.4, 2, "40% C 2p, 39% O 2p"], [17.5, 50.3, 2, "38% O 2p, 23% C 2p"], [19.0, 35.8, 2, "36% C 2s, 35% H 1s"], [19.2, 47.3, 2, "38% C 2p, 27% C 2s"], [19.4, 33.7, 2, "35% H 1s, 35% C 2s"], [22.5, 38.6, 2, "44% C 2s, 30% C 2p"], [23.9, 40.8, 6, "57% C 2s, 21% H 1s"], [24.5, 44.3, 2, "55% C 2s, 20% C 2p"], [31.2, 70.8, 4, "57% O 2s"], [56.0, 65.3, 6, "98% Rh 4p", "DFT's"], [89.4, 43.9, 2, "97% Rh 4s", "DFT's"], [280.0, 435.5, 18, "99% C 1s", "DFT's"], [522.8, 793.8, 4, "100% O 1s", "DFT's"]], "BEB_cross_section_Å²": {"8 eV": 0.0768, "10 eV": 1.21, "12 eV": 3.03, "15 eV": 6.71, "20 eV": 14.2, "30 eV": 25.0, "50 eV": 33.7, "70 eV": 35.7, "100 eV": 34.9, "200 eV": 28.0, "500 eV": 16.6, "1000 eV": 10.1}, "its_peak": {"eV": 75, "Å²": 35.7}, "BEB_rate_coefficient_for_Maxwellian_electrons_m³_per_s": {"kT = 2 eV": 1.6e-15, "kT = 3 eV": 1e-14, "kT = 5 eV": 5.6e-14, "kT = 10 eV": 2.6e-13}, "agreement": "Its first level, at 7.46 eV, is 1% above ωB97M-V's vertical ionisation energy without its spin–orbit shift. Its peak is 18% above that on Hartree–Fock's levels, and its rate at kT = 3 eV is 52% above theirs."}, "in_ωB97M-V": {"dipole_moment_D": 1.35, "mean_polarisability_Å³": 23.3}, "atoms_in_ωB97X-D3(BJ)_Å": "Rh 0.000 0.000 0.000; C 1.562 2.617 3.081; C 1.498 1.467 2.103; O 0.431 1.417 1.414; C 2.580 0.571 2.028; C 2.673 -0.544 1.175; C 3.915 -1.403 1.221; O 1.795 -0.925 0.338; H 0.701 2.554 3.764; H 1.469 3.564 2.526; H 2.492 2.627 3.665; H 3.425 0.758 2.692; H 4.377 -1.415 0.221; H 4.649 -1.049 1.957; H 3.626 -2.438 1.459; C -1.418 1.368 -0.744; C -2.013 0.570 0.237; H -1.042 2.364 -0.486; H -1.646 1.214 -1.802; H -2.715 -0.222 -0.039; H -2.105 0.940 1.264; C -0.023 -1.020 -1.841; C -0.619 -1.819 -0.861; H -0.633 -0.518 -2.598; H 1.025 -1.178 -2.114; H -0.038 -2.604 -0.365; H -1.704 -1.955 -0.835", "run_times": ["ωB97X-D3(BJ) relaxations of a neutral species, with its vibrations, and its single points in four functionals and with spin–orbit coupling, and its ions at that structure, its Hartree–Fock orbitals and its dipole in small fields, in PySCF (27 atoms): 1,349 s on 16 vCPUs (AMD EPYC).", "ωB97X-D3(BJ) single points of a neutral and its cation, with the neutral's Hartree–Fock orbitals and G0W0 levels, in PySCF (27 atoms): 305 s on 16 vCPUs (Intel Xeon)."]}